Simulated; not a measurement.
{"material": "Au(001) on RhSi(110) (FeSi structure)", "family": "metal films on silicides and a germanide", "design": {"metal": "Au(001)", "substrate": "RhSi(110)"}, "interface": "Au(001) on RhSi(110) (FeSi structure)", "metal_structure": "fcc", "model": "A clean film on a clean face, at 0 K. It is strained to a common cell with at least six of its atoms to a layer, and never to a smaller one or a multiple of that, even where the two lattices match, so it usually meets the face at many different sites. The work of adhesion is the work to part them, or twice the metal's surface energy if that is less. The contact angle follows from it by the Young–Dupré equation.", "method": "r²SCAN+rVV10 with PAW at 450 eV, in the DFT code. The learned potential PET-MAD searched for the face's reconstruction and the film's placing, and DFT relaxed the lowest that it found, with the ceramic's lower half held and the film's outer layers rigid. There is no dipole correction. The metal's surface energy is for the film's own strain, by r²SCAN+rVV10, with its own PAW datasets and a smooth cutoff centred on 420 eV. The crystal was strained in the plane as the film is, and its planes' spacing was relaxed. A slab of eight such planes, with one cell in the plane and so no room to reconstruct, was relaxed, and counted from that crystal. With no strain that method gives 1.38 J/m², against 1.39 at 450 eV in the DFT code. Each material's crystal, the ceramic's surface energy and an insulator's band edges were calculated once beforehand, and aren't among this design's timed runs. The crystals and edges are from the DFT code, and a surface energy whose method isn't given above is from the DFT code.", "check_against_measurements": {"summary": "No measurement of wetting was found for these crystals, so the values are unchecked. On insulating oxides and halides, the same method's changes were 0.73 J/m² off, against 0.84 for predicting none.", "properties": {}}, "caution": "Some of these results are doubtful; see the notes after them.", "work_of_adhesion_J_per_m2": 2.51, "work_to_part_J_per_m2": 2.51, "work_to_part_before_sides_relax_J_per_m2": 2.77, "work_to_part_by_PET_MAD_J_per_m2": 1.87, "given_back_as_sides_relax_J_per_m2": {"film": 0.17, "ceramic": 0.09}, "contact_angle_degrees": 17, "metal_surface_energy_J_per_m2": 1.28, "ceramic_surface_energy_mean_of_both_faces_J_per_m2": 1.93, "first_layer_above_highest_ceramic_atom_angstrom": 1.68, "first_layer_to_nearest_ceramic_atom": {"Au–Si": {"least_angstrom": 2.32, "mean_angstrom": 2.59, "film_atoms": 12, "film_atoms_near_the_least": 9, "near_means_within_angstrom": 0.35}, "Au–Rh": {"least_angstrom": 2.72, "mean_angstrom": 2.99, "film_atoms": 12, "film_atoms_near_the_least": 9, "near_means_within_angstrom": 0.35}}, "in_the_top_angstrom_of_a_cell_of_the_bare_face": "2 Si and 1 Rh", "area_angstrom2": 92.6, "film_principal_strains": [-0.0131, -0.0696], "angle_as_laid_between_film_shortest_in_plane_bond_and_face_shortest_repeat_degrees": 11.4, "k_mesh": [3, 2, 1], "crystals": ["RhSi is indexed in P213, with a = 4.672 Å, as DFT relaxed it. It started from the Materials Project's entry mp-1483, which PET-MAD relaxed first."], "structure_relaxed_by_PET_MAD": {"cell_angstrom": [[-6.608, 4.672, 0.0], [-6.608, -9.345, 0.0], [0.0, 0.0, 28.654]], "elements": ["Si", "Si", "Si", "Si", "Si", "Si", "Rh", "Rh", "Rh", "Rh", "Rh", "Rh", "Rh", "Rh", "Rh", "Si", "Si", "Si", "Rh", "Rh", "Rh", "Si", "Si", "Si", "Si", "Si", "Si", "Si", "Si", "Si", "Rh", "Rh", "Rh", "Rh", "Rh", "Rh", "Rh", "Rh", "Rh", "Si", "Si", "Si", "Rh", "Rh", "Rh", "Si", "Si", "Si", "Si", "Si", "Si", "Si", "Si", "Si", "Rh", "Rh", "Rh", "Rh", "Rh", "Rh", "Rh", "Rh", "Rh", "Si", "Si", "Si", "Rh", "Rh", "Rh", "Si", "Si", "Si", "Au", "Au", "Au", "Au", "Au", "Au", "Au", "Au", "Au", "Au", "Au", "Au", "Au", "Au", "Au", "Au", "Au", "Au", "Au", "Au", "Au", "Au", "Au", "Au", "Au", "Au", "Au", "Au", "Au", "Au", "Au", "Au", "Au", "Au", "Au", "Au", "Au", "Au", "Au", "Au", "Au", "Au", "Au", "Au", "Au", "Au", "Au", "Au"], "positions_angstrom": [[-8.374, -1.664, 5.5], [-8.374, -6.336, 5.5], [-1.767, -1.664, 5.5], [-4.385, -5.357, 6.058], [-10.993, -5.357, 6.058], [-4.385, -0.684, 6.058], [-8.96, -4.011, 6.05], [-2.353, 0.662, 6.05], [-8.96, 0.662, 6.05], [-11.499, -2.969, 6.742], [-4.891, 1.703, 6.742], [-4.891, -2.97, 6.742], [-6.622, -0.717, 6.918], [-6.622, -5.39, 6.918], [-6.622, 3.955, 6.918], [-7.163, -3.106, 7.457], [-7.163, -7.778, 7.457], [-7.163, 1.567, 7.457], [-9.216, -1.643, 7.741], [-9.216, -6.316, 7.741], [-2.608, -1.643, 7.741], [-9.912, -3.954, 8.247], [-3.304, 0.719, 8.247], [-3.304, -3.954, 8.247], [-4.988, -6.289, 8.676], [-4.988, 3.056, 8.676], [-4.988, -1.616, 8.676], [-7.646, -0.751, 9.295], [-7.646, -5.423, 9.295], [-1.038, -0.751, 9.295], [-12.257, -4.033, 9.315], [-5.649, 0.64, 9.315], [-5.649, -4.033, 9.315], [-8.26, -3.05, 9.936], [-8.26, -7.722, 9.936], [-8.26, 1.622, 9.936], [-9.931, -0.728, 10.307], [-9.927, -5.401, 10.318], [-3.315, -0.711, 10.342], [-10.526, -3.108, 10.934], [-3.907, 1.584, 10.976], [-3.914, -3.102, 10.93], [-5.948, -6.351, 10.935], [-5.932, 2.979, 10.961], [-5.927, -1.689, 10.937], [-6.584, -3.953, 11.57], [-6.588, -8.642, 11.568], [-6.582, 0.713, 11.572], [-8.232, -1.595, 11.966], [-8.284, -6.283, 12.019], [-1.637, -1.593, 11.999], [-4.397, -5.436, 12.68], [-10.98, -5.464, 12.761], [-4.38, -0.792, 12.681], [-8.936, -3.986, 12.55], [-2.319, 0.718, 12.609], [-8.927, 0.697, 12.505], [-11.568, -3.044, 13.256], [-4.93, 1.606, 13.345], [-4.972, -3.065, 13.318], [-6.627, -0.647, 13.563], [-6.647, -5.336, 13.539], [-6.625, 4.003, 13.588], [-7.203, -3.041, 14.276], [-7.167, -7.714, 14.175], [-7.172, 1.642, 14.262], [-9.236, -1.643, 14.149], [-9.22, -6.314, 14.278], [-2.624, -1.733, 14.195], [-9.925, -3.875, 14.705], [-3.345, 0.554, 14.792], [-3.274, -4.064, 14.683], [-10.066, -4.948, 16.775], [-13.3, -2.615, 16.515], [-12.808, -5.341, 16.422], [-12.174, -8.052, 16.204], [-16.076, -2.92, 16.83], [-15.54, -5.63, 16.816], [-14.918, -8.35, 16.562], [-14.245, -11.108, 16.495], [-18.18, -6.102, 15.826], [-17.79, -8.762, 16.705], [-10.539, -2.162, 16.599], [-13.863, 0.074, 16.261], [-8.877, -3.267, 18.861], [-12.216, -0.964, 18.833], [-11.663, -3.675, 18.829], [-11.153, -6.422, 18.903], [-14.938, -1.311, 18.878], [-14.392, -4.074, 18.926], [-13.853, -6.819, 18.836], [-13.288, -9.52, 18.706], [-17.216, -4.484, 18.896], [-16.647, -7.198, 18.913], [-16.034, -9.911, 18.847], [-19.38, -7.557, 18.758], [-10.016, -4.826, 21.104], [-13.319, -2.49, 21.104], [-12.769, -5.215, 21.104], [-12.218, -7.941, 21.104], [-16.073, -2.879, 21.104], [-15.522, -5.605, 21.104], [-14.971, -8.33, 21.104], [-14.421, -11.056, 21.104], [-18.275, -5.994, 21.104], [-17.725, -8.72, 21.104], [-10.566, -2.1, 21.104], [-13.87, 0.236, 21.104], [-8.914, -3.268, 23.154], [-12.218, -0.932, 23.154], [-11.667, -3.658, 23.154], [-11.117, -6.384, 23.154], [-14.971, -1.322, 23.154], [-14.421, -4.047, 23.154], [-13.87, -6.773, 23.154], [-13.319, -9.498, 23.154], [-17.174, -4.437, 23.154], [-16.623, -7.162, 23.154], [-16.073, -9.888, 23.154], [-19.377, -7.552, 23.154]]}, "structure_relaxed_by_DFT": {"cell_angstrom": [[-6.608, 4.672, 0.0], [-6.608, -9.345, 0.0], [0.0, 0.0, 28.654]], "elements": ["Si", "Si", "Si", "Si", "Si", "Si", "Rh", "Rh", "Rh", "Rh", "Rh", "Rh", "Rh", "Rh", "Rh", "Si", "Si", "Si", "Rh", "Rh", "Rh", "Si", "Si", "Si", "Si", "Si", "Si", "Si", "Si", "Si", "Rh", "Rh", "Rh", "Rh", "Rh", "Rh", "Rh", "Rh", "Rh", "Si", "Si", "Si", "Rh", "Rh", "Rh", "Si", "Si", "Si", "Si", "Si", "Si", "Si", "Si", "Si", "Rh", "Rh", "Rh", "Rh", "Rh", "Rh", "Rh", "Rh", "Rh", "Si", "Si", "Si", "Rh", "Rh", "Rh", "Si", "Si", "Si", "Au", "Au", "Au", "Au", "Au", "Au", "Au", "Au", "Au", "Au", "Au", "Au", "Au", "Au", "Au", "Au", "Au", "Au", "Au", "Au", "Au", "Au", "Au", "Au", "Au", "Au", "Au", "Au", "Au", "Au", "Au", "Au", "Au", "Au", "Au", "Au", "Au", "Au", "Au", "Au", "Au", "Au", "Au", "Au", "Au", "Au", "Au", "Au"], "positions_angstrom": [[-8.374, -1.664, 5.5], [-8.374, -6.336, 5.5], [-1.767, -1.664, 5.5], [-4.385, -5.357, 6.058], [-10.993, -5.357, 6.058], [-4.385, -0.684, 6.058], [-8.96, -4.011, 6.05], [-2.353, 0.662, 6.05], [-8.96, 0.662, 6.05], [-11.499, -2.969, 6.742], [-4.891, 1.703, 6.742], [-4.891, -2.97, 6.742], [-6.622, -0.717, 6.918], [-6.622, -5.39, 6.918], [-6.622, 3.955, 6.918], [-7.163, -3.106, 7.457], [-7.163, -7.778, 7.457], [-7.163, 1.567, 7.457], [-9.216, -1.643, 7.741], [-9.216, -6.316, 7.741], [-2.608, -1.643, 7.741], [-9.912, -3.954, 8.247], [-3.304, 0.719, 8.247], [-3.304, -3.954, 8.247], [-4.988, -6.289, 8.676], [-4.988, 3.056, 8.676], [-4.988, -1.616, 8.676], [-7.646, -0.751, 9.295], [-7.646, -5.423, 9.295], [-1.038, -0.751, 9.295], [-12.257, -4.033, 9.315], [-5.649, 0.64, 9.315], [-5.649, -4.033, 9.315], [-8.26, -3.05, 9.936], [-8.26, -7.722, 9.936], [-8.26, 1.622, 9.936], [-9.93, -0.732, 10.314], [-9.927, -5.408, 10.339], [-3.31, -0.716, 10.341], [-10.521, -3.108, 10.921], [-3.909, 1.572, 10.968], [-3.911, -3.104, 10.935], [-5.952, -6.35, 10.922], [-5.94, 2.981, 10.945], [-5.933, -1.678, 10.925], [-6.577, -3.962, 11.561], [-6.592, -8.651, 11.562], [-6.572, 0.705, 11.57], [-8.216, -1.61, 11.965], [-8.257, -6.289, 12.01], [-1.621, -1.594, 11.988], [-4.378, -5.434, 12.648], [-10.965, -5.471, 12.714], [-4.36, -0.79, 12.652], [-8.902, -3.981, 12.536], [-2.299, 0.716, 12.603], [-8.881, 0.684, 12.497], [-11.544, -3.058, 13.196], [-4.913, 1.594, 13.308], [-4.937, -3.083, 13.254], [-6.603, -0.659, 13.562], [-6.62, -5.338, 13.526], [-6.601, 4.004, 13.577], [-7.158, -3.042, 14.242], [-7.139, -7.717, 14.159], [-7.154, 1.626, 14.232], [-9.228, -1.644, 14.134], [-9.21, -6.306, 14.247], [-2.604, -1.758, 14.163], [-9.928, -3.873, 14.67], [-3.334, 0.535, 14.772], [-3.273, -4.083, 14.663], [-10.056, -4.913, 16.734], [-13.301, -2.644, 16.5], [-12.804, -5.366, 16.393], [-12.166, -8.078, 16.17], [-16.078, -2.896, 16.773], [-15.552, -5.629, 16.752], [-14.92, -8.362, 16.528], [-14.215, -11.126, 16.454], [-18.171, -6.1, 15.768], [-17.8, -8.733, 16.665], [-10.551, -2.11, 16.544], [-13.858, 0.036, 16.206], [-8.89, -3.253, 18.75], [-12.238, -0.965, 18.738], [-11.677, -3.676, 18.728], [-11.172, -6.432, 18.79], [-14.958, -1.299, 18.79], [-14.4, -4.073, 18.829], [-13.864, -6.819, 18.744], [-13.296, -9.52, 18.617], [-17.227, -4.485, 18.785], [-16.654, -7.192, 18.818], [-16.045, -9.906, 18.745], [-19.392, -7.56, 18.695], [-10.02, -4.836, 20.954], [-13.324, -2.499, 20.954], [-12.774, -5.225, 20.954], [-12.223, -7.95, 20.954], [-16.077, -2.889, 20.954], [-15.527, -5.614, 20.954], [-14.976, -8.34, 20.954], [-14.425, -11.065, 20.954], [-18.28, -6.004, 20.954], [-17.729, -8.729, 20.954], [-10.571, -2.11, 20.954], [-13.875, 0.226, 20.954], [-8.919, -3.278, 23.004], [-12.223, -0.942, 23.004], [-11.672, -3.667, 23.004], [-11.122, -6.393, 23.004], [-14.976, -1.331, 23.004], [-14.425, -4.057, 23.004], [-13.875, -6.782, 23.004], [-13.324, -9.508, 23.004], [-17.179, -4.446, 23.004], [-16.628, -7.172, 23.004], [-16.077, -9.897, 23.004], [-19.381, -7.561, 23.004]]}, "notes_on_the_results": {"warnings": ["To fit the cell, the film's area is reduced by over 5%. The metal's surface energy is that strained film's. The comparison with measurements used unstrained ones, so it doesn't test this one.", "The work to part, the contact angle and any cap on the work of adhesion are the strained film's too. A thick film or a drop would shed the strain, and its values would need a less strained cell."]}, "run_times": ["search of a film's placings with PET-MAD (120 atoms): 66 s on 16 vCPUs (Intel Xeon).", "r²SCAN+rVV10 relaxation of a slab, 5 runs (48 to 120 atoms): 47 to 283 s each on 16 vCPUs (AMD EPYC, Intel Xeon).", "r²SCAN+rVV10 relaxation of a metal's crystal and slab, 2 runs (8 atoms): 19 to 34 s each on 16 vCPUs (AMD EPYC, Intel Xeon)."]}